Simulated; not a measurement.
{"formula": "Pu2O2Te", "space_group": "I4/mmm", "property": "relaxed structure and formation energy", "method": {"name": "r²SCAN", "program": "dft", "known_error": "On compounds of Pa to Cm in our tests, with or without rVV10, it missed over 50 measured formation enthalpies by 0.07 to 0.08 eV per atom and 147 volumes by 2.2% on average. Its competing phases and elements may have used any of our builds."}, "notes": ["A learned potential took the relaxation's first steps, and DFT finished it. No distortion of lower symmetry was looked for, except any that an order of spins or orbitals brings, so the crystal may be unstable against one.", "In our tests the cohesive energies of Th to Cm missed by up to 1 eV per atom.", "The density takes Pu's mass number as 244.", "The states at the Fermi level are averaged over about 0.1 eV.", "The relaxed crystal is itself among the listed phases, one from the Materials Project.", "A partly filled 5f shell has several states in r²SCAN, and a calculation can end in one that is up to 0.1 eV per atom above the lowest, with another gap and another ranking of the magnetic orders. In our tests, r²SCAN's volumes for metals with moments on plutonium ran from 6% too small to 10% too large.", "The moments on plutonium are the spins alone, without the orbital moment, which opposes the spin and is usually as large or larger. The real moments on plutonium, and their order, may be quite different, and in many such metals they vanish. With five 5f electrons plutonium's real moment is about 1 μB at most, and with six it is zero, so a larger spin here doesn't mean a larger real moment.", "Plutonium has no stable isotope, so this crystal is radioactive.", "DFT can miss strong correlation in the 5f bands of plutonium, so the real states at the Fermi level may be quite different.", "Without a U, r²SCAN can turn an insulating oxide or halide with moments into a metal.", "r²SCAN can give a metal moments that are too large, or that the real one lacks, and can choose the wrong order."], "caution": "Some of these results are doubtful; see the notes after them.", "values": {"formation_energy_eV_per_atom": -2.919, "energy_above_hull_meV_per_atom": 0, "cohesive_energy_eV_per_atom": 5.81, "band_gap_eV": 0.0, "states_at_fermi_level_per_eV_per_atom": 0.46, "unenhanced_sommerfeld_coefficient_mJ_per_K2_per_mol_of_atoms": 1.09, "density_g_per_cm3": 10.58, "volume_Å3_per_atom": 20.32, "magnetic_order": "ferromagnetic", "kind_of_order_is_decided_in_this_method": false, "net_moment_μB_per_formula_unit": 10.0, "formation_energy_with_spin_orbit_eV_per_atom": -2.903, "band_gap_with_spin_orbit_eV": 0.0, "states_at_fermi_level_with_spin_orbit_per_eV_per_atom": 0.43, "dimensions_of_bonding": 3, "is_polar": false, "nearest_neighbours_Å": {"Pu–O": 2.33, "Pu–Te": 3.45}, "neighbours": {"Pu": "4 O at 2.33 Å and 4 Te at 3.45 Å [PuO₄Te₄ square antiprism]", "O": "4 Pu at 2.33 Å", "Te": "8 Pu at 3.45 Å"}, "shortest_distances_of_other_pairs_Å": {"Pu–Pu": 3.71}, "lowest_mixture_of_other_formulas": [{"formula": "Pu3O4Te", "space_group": "P4/mmm", "share_of_atoms": 0.8, "formation_energy_eV_per_atom": -3.185, "structure_is_from": "Alexandria"}, {"formula": "PuTe", "space_group": "Fm-3m", "share_of_atoms": 0.2, "formation_energy_eV_per_atom": -1.496, "structure_is_from": "the Materials Project"}], "energy_above_that_mixture_meV_per_atom": -72}, "structure": {"cell": {"a": 3.998, "c": 12.718}, "sites": [["Pu", "4e", 0, 0, 0.3445], ["O", "4d", 0, 0.5, 0.25], ["Te", "2a", 0, 0, 0]], "relaxed_in": "r²SCAN", "before_relaxation": {"source": "a calculated one from the Materials Project", "space_group": "I4/mmm", "cell": {"a": 3.994, "c": 12.801}, "sites": [["Pu", "4e", 0, 0, 0.3431], ["O", "4d", 0, 0.5, 0.25], ["Te", "2a", 0, 0, 0]]}}, "notes_on_the_results": {"notes": ["The values with spin–orbit coupling rest on a further run, with no atom moved and the spins started along c. All the others leave it out. With Pa to Cm we haven't tested the coupling's effect on the formation energy against measurement, and it can differ much between functionals and between programs. The coupling's change in the states at the Fermi level is only rough, above all near a band's edge, since its tetrahedra aren't corrected for the bands' curvature.", "The hull is built from a list of measured and predicted phases of these elements, in the same method. Most of those were relaxed by a learned potential and then loosely by DFT, which in a few left the potential's cell as it was. Where a further search of such a phase's structure and magnetic order ended lower and lowers the hull, that result counts.", "Opposed spins lay about as low or lower in the rougher runs, and that order may not have been relaxed in the structure by which parallel spins then gained, so the kind of order isn't decided.", "Through its 4 O and 4 Te, Pu shares faces with 5 Pu, edges with 8 Pu, and corners with 8 Pu.", "The formation energy is relative to distorted δ-Pu (not its usual form, antiferromagnetic in r²SCAN, unlike the real metal), O₂ molecules and trigonal Te.", "Learned potentials relaxed some other structures of this formula and put them higher, and DFT didn't calculate them. The nearest is in space group P-3m1, and is estimated to lie about 75 meV per atom higher.", "A distortion to a lower symmetry strains the crystal by up to 0.5% and shifts atoms by up to 0.04 Å, which is averaged out in the structure that is given. Before that averaging, Pu has 4 O (1 at 2.32, 2 at 2.33 and 1 at 2.35 Å)."]}, "run_times": {"relaxation_and_ground_state": ["r²SCAN single point, 23 runs (spin-polarised): from 16 s (5 atoms, 200 k-points, light settings) to 8.1 min (10 atoms, 200 k-points) on 4 vCPUs, summing to 44 min.", "r²SCAN single point (10 atoms, 525 k-points, spin-polarised): 65 s on 16 vCPUs (AMD EPYC).", "r²SCAN relaxation, 6 runs (spin-polarised): from 2.3 min (5 atoms, 400 k-points, 6 steps) to 22 min (10 atoms, 200 k-points, 6 steps) on 4 vCPUs, summing to 54 min.", "r²SCAN single point with band energies (5 atoms, 972 k-points, bands at 626 k-points, spin-polarised): 55 s on 16 vCPUs (AMD EPYC).", "r²SCAN single point with band energies, 3 runs (5 atoms, 972 k-points, spin-polarised): from 1.7 min (bands at 20 k-points) to 2.5 min (bands at 6 k-points) on 4 vCPUs, summing to 6.3 min.", "r²SCAN single point with density of states (5 atoms, 243 k-points, 1,944-point k-mesh for the density of states, spin-polarised): 2.9 min on 4 vCPUs (Intel Xeon Platinum 8259CL).", "r²SCAN+SOC single point with density of states (5 atoms, 243 k-points, 1,944-point k-mesh for the density of states): 13 min on 4 vCPUs (Intel Xeon Platinum 8488C).", "Together these used 8.6 vCPU-hours."]}}